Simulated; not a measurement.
{"material": "amorphous Hf₉₂Si₈ oxynitride with 48% N", "family": "amorphous high-κ oxides", "design": {"base": "Hf", "second": "Si", "second_percent": 8, "third": null, "third_percent": 0, "fourth": null, "fourth_percent": 0, "nitrogen": 48}, "nominal_atomic_percent": {"Hf": 35.21, "N": 29.63, "O": 32.1, "Si": 3.06}, "method": "One cell of this glass, which learned potentials quenched from the melt and DFT then relaxed. One cell's values scatter about the glass's. Springs kept the hot anions from pairing. So fast a quench leaves more disorder than a real glass has, and the composition may really crystallise or unmix. VASP then calculated the cells in r²SCAN+rVV10 at one k-point, without spin. A cell counts as relaxed if no force is over 0.15 eV/Å. A learned potential proposes how the ions follow a strain or a field, and directions in which it slides are pinned. That can leave one cell's modulus a fifth too high. The moduli are Voigt's averages, an upper bound. Neighbours are counted within 1.32 times the cation's usual distance to its three nearest anions, and their means are over the cations. The mean bond length averages each kind of bond's median. The formation energy is from the elements' crystals and molecules, whose runs had their own cutoff and k-meshes, with no correction. The electrons' responses are plain r²SCAN's. The spectrum is of independent electrons on a finer mesh, with the empty bands raised by HSE06's shift. Tauc's line is fitted where α is 30,000 to 200,000 per cm, and no gap is given where it ends well below the cells' lowest transitions. The index is at 633 nm, from ε∞ in a finite field, with that spectrum's dispersion.", "check_against_measurements": {"summary": "Against measurements on dense films and bulk glasses of oxides and oxynitrides, this method's mean error, and its root-mean-square error in a change, were: density 1% low and 5% (45 cases); Young's modulus 18% low and 21% (29 cases); index 1% high and 3% (34 cases); dielectric constant κ 3% low and 37% (76 cases); Tauc gap 13% low and 23% (31 cases, and 1 with no value). Over amorphous materials of all sorts, they were 1% high and 2% for 50 bond lengths, and 1% high and 13% for 53 coordination numbers. No formation energy or thermal conductivity was compared.", "properties": {"density": {"bar": "met", "least_change_taken_as_resolved": "12%"}, "Young's modulus": {"bar": "missed, with an error in a change of 21% (23% among films), against a bar of 11% and 64% for predicting no change", "least_change_taken_as_resolved": "26%"}, "refractive index": {"bar": "missed, with an error in a change of 4.1% among films, against a bar of 3.5% and 19% for predicting no change", "least_change_taken_as_resolved": "7%"}, "dielectric constant κ": {"bar": "missed, with an error in a change of 37% (45% among films), against a bar of 15% and 90% for predicting no change", "least_change_taken_as_resolved": "57%"}, "Tauc gap": {"bar": "missed, with an error in a change of 23%, against a bar of 9% and 39% for predicting no change", "least_change_taken_as_resolved": "26%"}, "mean bond length": {"bar": "missed, with an error in a change of 2.7% among films, against a bar of 2% and 22% for predicting no change", "least_change_taken_as_resolved": "4%"}, "mean coordination number": {"bar": "missed, with an error in a change of 13% (15% among films), against a bar of 10% and 69% for predicting no change", "least_change_taken_as_resolved": "17%"}}}, "atoms_in_the_cell": {"Hf": 36, "N": 30, "O": 33, "Si": 3}, "density_g_per_cm3": 9.719, "youngs_modulus_gpa": 182.666, "mean_coordination": 5.923, "mean_bond_length_angstrom": 2.126, "formation_energy_ev_per_atom": -2.69, "static_dielectric_constant": 22.672, "refractive_index": 2.434, "tauc_gap_ev": 3.363, "bulk_modulus_gpa": 146.592, "shear_modulus_gpa": 70.674, "electronic_dielectric_constant": 5.586, "hse06_gap_between_levels_at_gamma_ev": 3.401, "failures": [], "structure_from_the_learned_potential": {"cubic_cell_side_angstrom": 10.857, "positions_angstrom": {"Hf": [[3.78, 5.609, 1.742], [4.512, 5.425, 4.918], [10.824, 3.422, 8.251], [1.172, 0.372, 3.409], [8.661, 1.657, 2.854], [0.911, 8.484, 6.173], [5.546, 3.791, 10.656], [9.142, 8.694, 0.14], [1.385, 3.61, 3.116], [7.53, 7.578, 5.411], [3.345, 7.273, 9.965], [1.354, 10.227, 8.885], [2.047, 1.945, 6.166], [10.122, 0.728, 6.245], [6.617, 10.687, 4.539], [1.094, 8.231, 1.379], [2.584, 2.342, 0.347], [6.973, 4.636, 2.838], [6.479, 0.417, 0.901], [4.435, 0.967, 9.109], [3.135, 4.356, 8.507], [4.007, 8.049, 6.71], [6.182, 8.109, 2.13], [9.661, 6.599, 8.421], [8.284, 2.777, 10.139], [4.75, 2.298, 3.048], [3.577, 10.155, 0.97], [6.227, 5.689, 7.651], [9.105, 4.239, 5.534], [8.68, 5.627, 0.278], [10.503, 0.888, 0.555], [9.812, 6.315, 3.268], [6.209, 8.473, 9.847], [5.739, 2.789, 6.173], [9.436, 9.476, 3.76], [0.952, 5.256, 0.009]], "N": [[3.958, 1.304, 7.101], [2.239, 6.692, 0.863], [0.255, 5.068, 4.378], [2.052, 9.771, 2.262], [5.638, 6.872, 5.851], [10.127, 0.025, 2.449], [5.154, 4.006, 1.791], [4.897, 7.694, 0.511], [7.612, 3.985, 0.803], [0.126, 10.043, 5.042], [0.885, 0.942, 7.477], [4.015, 2.852, 9.6], [5.653, 3.823, 4.388], [5.069, 1.192, 4.778], [2.539, 0.576, 9.996], [2.223, 4.164, 1.321], [7.362, 8.863, 3.735], [8.052, 7.306, 9.866], [2.412, 9.13, 7.514], [7.313, 9.341, 0.702], [0.997, 1.874, 1.777], [8.519, 1.329, 0.749], [2.855, 5.247, 3.638], [9.766, 4.678, 9.651], [4.189, 1.313, 1.272], [4.575, 4.463, 6.94], [2.421, 7.052, 5.623], [8.694, 3.525, 3.611], [4.93, 7.364, 8.481], [6.706, 1.198, 2.799]], "O": [[10.221, 5.142, 7.121], [7.307, 4.091, 6.551], [4.198, 5.298, 10.277], [8.594, 0.455, 4.597], [8.104, 5.819, 4.483], [6.575, 10.057, 8.558], [6.895, 1.044, 6.644], [10.629, 9.968, 10.382], [9.049, 10.851, 7.786], [0.937, 7.276, 3.288], [8.002, 6.721, 7.247], [6.387, 1.802, 10.068], [10.109, 2.025, 9.643], [5.06, 10.26, 10.371], [4.865, 9.679, 5.8], [7.854, 6.439, 2.029], [2.832, 2.5, 3.945], [1.755, 3.686, 7.123], [10.651, 8.202, 7.771], [0.469, 1.944, 4.77], [9.603, 2.658, 6.742], [7.534, 9.478, 6.211], [5.154, 9.845, 2.328], [2.6, 0.13, 5.094], [10.583, 7.161, 10.532], [9.705, 7.712, 4.88], [5.357, 6.37, 3.095], [1.973, 5.982, 9.049], [1.469, 3.541, 9.716], [10.348, 5.314, 1.526], [6.804, 4.463, 9.186], [9.863, 8.191, 2.027], [2.264, 8.93, 10.464]], "Si": [[7.519, 10.586, 7.403], [4.077, 0.25, 5.739], [1.636, 6.186, 4.341]]}}, "structure_relaxed_by_dft": {"cubic_cell_side_angstrom": 10.841, "positions_angstrom": {"Hf": [[3.719, 5.61, 1.741], [4.482, 5.428, 4.912], [10.839, 3.32, 8.203], [1.246, 0.366, 3.331], [8.628, 1.652, 2.865], [0.787, 8.457, 6.134], [5.566, 3.813, 10.667], [8.975, 8.76, 10.679], [1.346, 3.624, 3.085], [7.51, 7.615, 5.534], [3.251, 7.245, 9.913], [1.364, 10.318, 8.804], [2.077, 2.046, 6.067], [10.128, 0.833, 6.045], [6.424, 10.504, 4.202], [0.992, 8.26, 1.233], [2.664, 2.245, 0.344], [6.967, 4.627, 2.871], [6.555, 0.412, 0.816], [4.595, 1.037, 8.966], [3.125, 4.311, 8.513], [3.926, 8.066, 6.653], [6.214, 8.025, 2.19], [9.675, 6.521, 8.436], [8.282, 2.806, 10.093], [4.775, 2.281, 3.071], [3.642, 10.02, 0.894], [6.222, 5.694, 7.706], [9.134, 4.342, 5.514], [8.687, 5.624, 0.316], [10.509, 0.881, 0.54], [9.761, 6.412, 3.234], [6.133, 8.37, 9.895], [5.758, 2.854, 6.238], [9.448, 9.483, 3.702], [0.937, 5.161, 0.013]], "N": [[3.832, 1.36, 7.054], [2.164, 6.672, 0.821], [0.201, 5.117, 4.355], [2.052, 9.763, 2.111], [5.618, 6.855, 5.885], [10.124, 0.088, 2.444], [5.118, 3.974, 1.814], [4.764, 7.804, 0.59], [7.597, 3.981, 0.83], [0.191, 10.069, 4.948], [0.853, 1.076, 7.386], [4.059, 2.853, 9.602], [5.635, 3.826, 4.427], [5.252, 1.219, 4.906], [2.65, 0.532, 9.945], [2.257, 4.126, 1.272], [7.434, 8.717, 3.772], [7.904, 7.124, 9.89], [2.342, 9.161, 7.429], [7.281, 9.251, 0.828], [1.027, 1.886, 1.728], [8.513, 1.333, 0.744], [2.801, 5.287, 3.605], [9.769, 4.587, 9.674], [4.215, 1.188, 1.33], [4.58, 4.463, 6.951], [2.349, 7.067, 5.6], [8.626, 3.505, 3.65], [4.885, 7.438, 8.474], [6.666, 1.179, 2.727]], "O": [[10.284, 5.127, 7.144], [7.31, 4.095, 6.575], [4.255, 5.332, 10.205], [8.449, 0.366, 4.562], [8.087, 5.863, 4.497], [7.627, 9.684, 9.091], [6.425, 0.866, 7.666], [10.686, 9.945, 10.382], [9.031, 0.163, 7.495], [0.894, 7.335, 3.241], [8.016, 6.64, 7.267], [6.38, 1.854, 10.145], [10.072, 1.942, 9.593], [5.201, 10.255, 10.149], [4.732, 9.644, 5.66], [7.836, 6.406, 2.058], [2.865, 2.585, 3.926], [1.771, 3.731, 7.077], [10.538, 8.206, 7.777], [0.472, 2.015, 4.609], [9.585, 2.716, 6.645], [7.225, 9.478, 6.408], [5.187, 9.753, 2.585], [2.664, 0.255, 4.955], [10.449, 7.146, 10.454], [9.733, 7.754, 4.951], [5.325, 6.308, 3.098], [1.928, 5.932, 9.037], [1.491, 3.456, 9.675], [10.366, 5.314, 1.561], [6.843, 4.375, 9.156], [9.8, 8.234, 1.922], [2.239, 8.91, 10.363]], "Si": [[7.536, 10.487, 7.661], [4.096, 0.304, 5.725], [1.58, 6.226, 4.298]]}}, "run_times": ["melt and quench on the learned potential PET-MAD-S 1.6 (with VASP's single points, to correct its pressure), 6 runs (99 to 102 atoms): 6,364 to 9,422 s each on 4 vCPUs (AMD EPYC).", "r²SCAN+rVV10 relaxation in VASP, 6 runs (99 to 102 atoms): 285 to 1,475 s each on 16 vCPUs (AMD EPYC, Intel Xeon).", "r²SCAN response to a field in VASP, 4 runs (99 to 102 atoms): 1,009 to 1,511 s each on 16 vCPUs (AMD EPYC, Intel Xeon).", "r²SCAN+rVV10 force constants in VASP, 4 runs (99 to 102 atoms): 300 to 882 s each on 16 vCPUs (AMD EPYC).", "r²SCAN+rVV10 elastic constants in VASP, 6 runs (99 to 102 atoms): 784 to 1,303 s each on 16 vCPUs (AMD EPYC, Intel Xeon).", "HSE06 levels in VASP, 4 runs (99 to 102 atoms): 201 to 398 s each on 16 vCPUs (AMD EPYC, Intel Xeon).", "r²SCAN optical spectrum in VASP, 4 runs (99 to 102 atoms): 386 to 637 s each on 16 vCPUs (AMD EPYC, Intel Xeon)."]}